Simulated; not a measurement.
{"formula": "BaZnGeSe4", "space_group": "Ama2", "property": "infrared spectrum", "method": {"name": "r²SCAN+rVV10, from the harmonic vibrations at Γ and the Born charges, with the response to a field in r²SCAN", "program": "dft", "known_error": "In our tests of r²SCAN on 200 measured infrared and Raman lines of 41 crystals, half of the frequencies were within 1.6% and nine in ten within 7%, soft ones worst, but no intensity was compared with a measurement."}, "notes": ["By symmetry, the optical modes are 8A2, seen in Raman spectra alone; and 11A1 + 8B1 + 12B2, seen in both Raman and infrared spectra.", "Only a few kinds of bond are examined in naming a mode's motion, so it may also stretch others.", "The lines are at their harmonic, transverse frequencies. Stability away from Γ wasn't calculated. Intensities are areas, averaged over directions and for a mole of the formula as it's written. A relative one has the largest as 100, and is null where symmetry forbids the line. Brackets give the direction of the field that is absorbed. Only the main shares of the kinetic energy are given.", "The remaining notes are on the crystal's structure and ground state.", "The gap in r²SCAN+rVV10 is typically 20 to 30% too narrow, by our tests."], "values": {"infrared_active_lines": 31, "strongest_line_cm-1": 207, "its_intensity_km_per_mol": 258, "total_intensity_km_per_mol": 1167, "highest_polar_longitudinal_frequency_cm-1": 305, "lines": [{"frequency_cm-1": 31, "symmetry": "A2", "relative_intensity": null, "raman_active": true, "kinetic_energy": "Ba 69%, Se 31%"}, {"frequency_cm-1": 44, "symmetry": "B2 (∥ b)", "relative_intensity": 0, "raman_active": true, "kinetic_energy": "Se 66%, Zn 17%, Ge 16%"}, {"frequency_cm-1": 46, "symmetry": "A1 (∥ c)", "relative_intensity": 0, "raman_active": true, "kinetic_energy": "Se 66%, Zn 17%"}, {"frequency_cm-1": 54, "symmetry": "B1 (∥ a)", "relative_intensity": 0, "raman_active": true, "kinetic_energy": "Ba 51%, Se 45%"}, {"frequency_cm-1": 59, "symmetry": "A2", "relative_intensity": null, "raman_active": true, "kinetic_energy": "Se 53%, Zn 41%"}, {"frequency_cm-1": 60, "symmetry": "A1 (∥ c)", "relative_intensity": 5, "raman_active": true, "kinetic_energy": "Ba 57%, Se 27%"}, {"frequency_cm-1": 71, "symmetry": "B1 (∥ a)", "relative_intensity": 2, "raman_active": true, "kinetic_energy": "Se 42%, Zn 32%, Ba 24%"}, {"frequency_cm-1": 72, "symmetry": "A2", "relative_intensity": null, "raman_active": true, "kinetic_energy": "Se 62%, Ge 28%"}, {"frequency_cm-1": 73, "symmetry": "B2 (∥ b)", "relative_intensity": 2, "raman_active": true, "kinetic_energy": "Se 40%, Zn 35%, Ba 22%"}, {"frequency_cm-1": 85, "symmetry": "A1 (∥ c)", "relative_intensity": 2, "raman_active": true, "kinetic_energy": "Se 41%, Zn 30%, Ge 21%"}, {"frequency_cm-1": 90, "symmetry": "B2 (∥ b)", "relative_intensity": 11, "raman_active": true, "kinetic_energy": "Ba 45%, Se 32%, Ge 21%"}, {"frequency_cm-1": 91, "symmetry": "B1 (∥ a)", "relative_intensity": 8, "raman_active": true, "kinetic_energy": "Ba 43%, Se 39%, Ge 18%"}, {"frequency_cm-1": 100, "symmetry": "B1 (∥ a)", "relative_intensity": 2, "raman_active": true, "kinetic_energy": "Se 85%"}, {"frequency_cm-1": 107, "symmetry": "B2 (∥ b)", "relative_intensity": 2, "raman_active": true, "kinetic_energy": "Ba 85%"}, {"frequency_cm-1": 109, "symmetry": "A2", "relative_intensity": null, "raman_active": true, "kinetic_energy": "Se 70%, Ba 25%"}, {"frequency_cm-1": 120, "symmetry": "A2", "relative_intensity": null, "raman_active": true, "kinetic_energy": "Se 97%"}, {"frequency_cm-1": 126, "symmetry": "A2", "relative_intensity": null, "raman_active": true, "kinetic_energy": "Se 90%"}, {"frequency_cm-1": 131, "symmetry": "A1 (∥ c)", "relative_intensity": 1, "raman_active": true, "kinetic_energy": "Se 81%"}, {"frequency_cm-1": 131, "symmetry": "B2 (∥ b)", "relative_intensity": 20, "raman_active": true, "kinetic_energy": "Se 79%"}, {"frequency_cm-1": 131, "symmetry": "B1 (∥ a)", "relative_intensity": 10, "raman_active": true, "kinetic_energy": "Se 69%, Ba 25%"}, {"frequency_cm-1": 139, "symmetry": "B1 (∥ a)", "relative_intensity": 20, "raman_active": true, "kinetic_energy": "Se 68%, Ba 24%"}, {"frequency_cm-1": 146, "symmetry": "A1 (∥ c)", "relative_intensity": 0, "raman_active": true, "kinetic_energy": "Se 65%, Ge 17%, Zn 17%"}, {"frequency_cm-1": 147, "symmetry": "B2 (∥ b)", "relative_intensity": 1, "raman_active": true, "kinetic_energy": "Se 68%, Zn 16%, Ge 15%"}, {"frequency_cm-1": 159, "symmetry": "A1 (∥ c)", "relative_intensity": 5, "raman_active": true, "kinetic_energy": "Se 77%, Zn 23%", "motion": "stretches Zn–Se"}, {"frequency_cm-1": 161, "symmetry": "B2 (∥ b)", "relative_intensity": 1, "raman_active": true, "kinetic_energy": "Se 71%, Zn 26%", "motion": "stretches Zn–Se"}, {"frequency_cm-1": 172, "symmetry": "A1 (∥ c)", "relative_intensity": 13, "raman_active": true, "kinetic_energy": "Se 78%, Zn 22%", "motion": "stretches Zn–Se"}, {"frequency_cm-1": 173, "symmetry": "B1 (∥ a)", "relative_intensity": 20, "raman_active": true, "kinetic_energy": "Se 58%, Zn 40%", "motion": "stretches Zn–Se"}, {"frequency_cm-1": 175, "symmetry": "B2 (∥ b)", "relative_intensity": 25, "raman_active": true, "kinetic_energy": "Se 78%, Zn 17%", "motion": "stretches Zn–Se"}, {"frequency_cm-1": 177, "symmetry": "A2", "relative_intensity": null, "raman_active": true, "kinetic_energy": "Se 57%, Zn 40%", "motion": "stretches Zn–Se"}, {"frequency_cm-1": 207, "symmetry": "B2 (∥ b)", "relative_intensity": 0, "raman_active": true, "kinetic_energy": "Se 59%, Zn 34%", "motion": "stretches Zn–Se"}, {"frequency_cm-1": 207, "symmetry": "A1 (∥ c)", "relative_intensity": 100, "raman_active": true, "kinetic_energy": "Se 58%, Zn 34%", "motion": "stretches Zn–Se"}, {"frequency_cm-1": 209, "symmetry": "A1 (∥ c)", "relative_intensity": 53, "raman_active": true, "kinetic_energy": "Se 78%, Zn 18%"}, {"frequency_cm-1": 209, "symmetry": "B2 (∥ b)", "relative_intensity": 0, "raman_active": true, "kinetic_energy": "Se 76%, Zn 20%", "motion": "stretches Zn–Se"}, {"frequency_cm-1": 271, "symmetry": "A1 (∥ c)", "relative_intensity": 0, "raman_active": true, "kinetic_energy": "Ge 55%, Se 40%", "motion": "stretches Ge–Se"}, {"frequency_cm-1": 271, "symmetry": "B2 (∥ b)", "relative_intensity": 53, "raman_active": true, "kinetic_energy": "Ge 54%, Se 41%", "motion": "stretches Ge–Se"}, {"frequency_cm-1": 273, "symmetry": "B1 (∥ a)", "relative_intensity": 55, "raman_active": true, "kinetic_energy": "Ge 56%, Se 41%", "motion": "stretches Ge–Se"}, {"frequency_cm-1": 286, "symmetry": "A2", "relative_intensity": null, "raman_active": true, "kinetic_energy": "Ge 55%, Se 40%", "motion": "stretches Ge–Se"}, {"frequency_cm-1": 295, "symmetry": "A1 (∥ c)", "relative_intensity": 37, "raman_active": true, "kinetic_energy": "Ge 56%, Se 36%", "motion": "stretches Ge–Se"}, {"frequency_cm-1": 298, "symmetry": "B2 (∥ b)", "relative_intensity": 2, "raman_active": true, "kinetic_energy": "Ge 59%, Se 33%", "motion": "stretches Ge–Se"}]}, "structure": {"cell": {"a": 11.321, "b": 11.262, "c": 6.266}, "sites": [["Ba", "4a", 0, 0, 0], ["Zn", "4b", 0.25, 0.2455, 0.4927], ["Ge", "4b", 0.25, 0.2602, 0.9944], ["Se", "4b", 0.25, 0.0908, 0.7664], ["Se", "4b", 0.25, 0.4178, 0.7475], ["Se", "8c", 0.0867, 0.2548, 0.2306]], "relaxed_in": "r²SCAN+rVV10", "starting_structure": "a calculated one from the Open Quantum Materials Database"}, "ground_state": {"method": "r²SCAN+rVV10", "program": "dft", "energy_above_hull_meV_per_atom": 0, "magnetic_order": "none"}, "notes_on_the_results": {"notes": ["The Born charges, as means over directions and each element's atoms, are 2.68 for Ba, 2.01 for Zn, 2.59 for Ge and −1.82 for Se. A line's dipole needn't follow from the mean Born charges, since their principal values run from 1.97 to 3.06 for Ba, from 1.47 to 3.06 for Zn, from 2.13 to 3.51 for Ge and from −2.35 to −1.32 for Se."]}, "run_times": {"this_property": ["r²SCAN+rVV10 finite-difference Γ-point phonons with their ground state (14 atoms, 48 k-points): 2.4 min on 16 vCPUs (AMD EPYC).", "r²SCAN DFPT permittivity and Born charges with their ground state (14 atoms, 48 k-points, further k-points of its own for the field's response): 41 s on 16 vCPUs (AMD EPYC).", "Together these used 49 vCPU-minutes."]}}